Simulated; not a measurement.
{"formula": "Ca2MgPd4Ge3", "space_group": "P-4m2", "property": "relaxed structure and formation energy", "method": {"name": "r²SCAN", "program": "dft", "known_error": "On alloys and other crystals with few anions or none in our tests, it missed measured formation enthalpies by 0.05 eV per atom and volumes by 1.5% on average. Its competing phases and elements may have used any of our builds. Put on one zero, their energies agreed within 0.13 meV per atom in nine of ten, but about one magnetic run in fifty ended in another state."}, "notes": ["A learned potential took the relaxation's first steps, and DFT finished it. No distortion of lower symmetry was looked for, except any that an order of spins or orbitals brings, so the crystal may be unstable against one.", "The hull is built from a list of measured and predicted phases of these elements, in the same method. Most of those were relaxed by a learned potential and then loosely by DFT, which in a few left the potential's cell as it was.", "In our tests the cohesive energies of 22 transition metals missed by 0.4 eV per atom on average, and a compound carries its elements' errors in proportion.", "The states at the Fermi level are averaged over about 0.1 eV.", "A label such as Pd1 counts that element's sites, in the structure's order.", "Our list of phases has no other structure of this formula, so none was compared."], "values": {"formation_energy_eV_per_atom": -0.726, "energy_above_hull_meV_per_atom": 42, "cohesive_energy_eV_per_atom": 4.12, "band_gap_eV": 0.0, "states_at_fermi_level_per_eV_per_atom": 0.51, "unenhanced_sommerfeld_coefficient_mJ_per_K2_per_mol_of_atoms": 1.19, "density_g_per_cm3": 6.53, "volume_Å3_per_atom": 19.03, "magnetic_order": "none", "dimensions_of_bonding": 3, "is_polar": false, "nearest_neighbours_Å": {"Pd–Ge": 2.45, "Mg–Pd": 2.6, "Ca–Ge": 3.23}, "neighbours": {"Ca": "6 Ge (4 at 3.23 and 2 at 3.47 Å), 8 Pd (4 at 3.24 and 4 at 3.32 Å) and 2 Mg at 3.47 Å [1 more Ge at 3.91 Å]", "Mg": "4 Pd at 2.60 Å, 4 Ge at 2.99 Å and 4 Ca at 3.47 Å [distorted cuboctahedron]", "Pd1 and Pd2": "4 Ge at 2.51 Å, 4 Pd at 2.99 Å and 4 Ca at 3.32 Å", "Pd3": "3 Ge (1 at 2.45 and 2 at 2.60 Å), 2 Mg at 2.60 Å and 4 Ca at 3.24 Å", "Ge1": "4 Pd at 2.60 Å, 4 Mg at 2.99 Å and 4 Ca at 3.47 Å [distorted cuboctahedron]", "Ge2": "5 Pd (1 at 2.45 and 4 at 2.51 Å) and 4 Ca at 3.23 Å"}, "lowest_mixture_of_other_formulas": [{"formula": "Ca5Pd6Ge6", "space_group": "Im-3m", "share_of_atoms": 0.425, "formation_energy_eV_per_atom": -0.825, "structure_is_from": "the Materials Project"}, {"formula": "CaPd2Ge2", "space_group": "I4/mmm", "share_of_atoms": 0.375, "formation_energy_eV_per_atom": -0.729, "structure_is_from": "the Materials Project"}, {"formula": "MgPd", "space_group": "Pm-3m", "share_of_atoms": 0.2, "formation_energy_eV_per_atom": -0.717, "structure_is_from": "the Materials Project"}], "energy_above_that_mixture_meV_per_atom": 42}, "structure": {"cell": {"a": 4.233, "c": 10.618}, "sites": [["Ca", "2g", 0, 0.5, 0.2588], ["Mg", "1a", 0, 0, 0], ["Pd", "1c", 0.5, 0.5, 0.5], ["Pd", "1d", 0, 0, 0.5], ["Pd", "2g", 0, 0.5, 0.8579], ["Ge", "1b", 0.5, 0.5, 0], ["Ge", "2g", 0, 0.5, 0.6274]], "relaxed_in": "r²SCAN", "before_relaxation": {"source": "a calculated one from the Alexandria database", "space_group": "P-4m2", "cell": {"a": 4.237, "c": 10.837}, "sites": [["Ca", "2g", 0, 0.5, 0.2593], ["Mg", "1a", 0, 0, 0], ["Pd", "1c", 0.5, 0.5, 0.5], ["Pd", "1d", 0, 0, 0.5], ["Pd", "2g", 0, 0.5, 0.8567], ["Ge", "1b", 0.5, 0.5, 0], ["Ge", "2g", 0, 0.5, 0.6289]]}}, "notes_on_the_results": {"notes": ["The formation energy is relative to fcc Ca, hcp Mg, fcc Pd (ferromagnetic in r²SCAN, unlike the real metal; the moments lower that metal by about 10 meV per Pd atom) and diamond Ge.", "No lower state came from starting with parallel or opposed spins."]}, "run_times": {"relaxation_and_ground_state": ["The learned potential PET-MAD, first guess at the structure, which DFT may not use (10 atoms): 17 s on 4 vCPUs (AMD EPYC).", "r²SCAN single point, 9 runs (10 atoms): from 9 s (192 k-points, light settings) to 29 s (486 k-points) on 4 vCPUs (AMD EPYC), summing to 2.9 min.", "r²SCAN single point, 3 runs (20 atoms, spin-polarised, light settings): from 22 s (96 k-points) to 35 s (128 k-points) on 16 vCPUs (AMD EPYC), summing to 81 s.", "r²SCAN relaxation (10 atoms, 196 k-points, 4 steps): 32 s on 4 vCPUs (AMD EPYC).", "r²SCAN relaxation (10 atoms, 486 k-points, 5 steps): 18 s on 16 vCPUs (AMD EPYC).", "r²SCAN single point with band energies (10 atoms, 256 k-points, bands at 115 k-points): 17 s on 16 vCPUs (AMD EPYC).", "Together these used 46 vCPU-minutes."]}}